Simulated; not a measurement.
{"title": "Diffusion of Sb through TiAl₃, by Al vacancies", "series": ["Guests in TiAl₃, on the Al site", "Sb in intermetallic compounds, on a host atom's site"], "method": "Plane-wave PAW DFT in our DFT code, in a neutral periodic cell of the ideal crystal, of fixed size, at 0 K, with no zero-point energy or spin–orbit coupling. The learned potential PET-MAD-S 1.6 proposed starting structures, and gives none of the values. r²SCAN relaxed them with quicker settings: a 2×2×2 k-mesh, a smearing of 0.2 eV, coarser grids, larger cores for a host's late metals, and plane waves that fade out around 390 eV. r²SCAN's energies are single points at those structures, on a 6×6×5 mesh (interpolated from a coarser one) with that cutoff at 390 eV and a search for lower electronic and magnetic states, and are extrapolated from a smearing of 0.1 eV to none. PBEsol, RPBE and optB86b-vdW gave single points on the coarse mesh, with spin only where r²SCAN has moments and with those structures stretched to each one's own lattice, and take r²SCAN's correction for the mesh.", "search": "The potential found 17 forms and tried 62 paths between them. r²SCAN then made 15 relaxations, screened the saddles that could matter by single points, and made 5 climbing-image elastic bands, from bent starts. No saddle's vibrations were calculated. The search allows one vacancy, within 5.2 Å of the guest, and at most one host atom on a wrong site, so it leaves out clusters of vacancies. This is diffusion through the perfect lattice, while in a real film grain boundaries are often much faster.", "definitions": "The migration barrier is the highest saddle of the lowest path found on which the guest can travel without end, over the defect's lowest form. The pair has to travel as a whole, so the vacancy must also get round the guest, or leave it and come back. A binding energy is positive where the two attract. The activation energies are the highest saddle over the lone guest on its site, with and without the cost of making the vacancy, and hold at low temperature while few guests are paired. But where a vacancy costs less than the binding energy, most guests on these sites are paired in equilibrium, so the one with equilibrium vacancies counts from the pair, and equals the migration barrier. Clusters aren't allowed for. A guest that prefers another sort of site has to pay that difference too. A removed host atom goes to a reservoir at either of two limits. Each is where the host meets that pure element (hexagonal close-packed Ti; face-centred cubic Al) or, if that comes first, where the other element's vacancies cost nothing. Each method has its own limits, which are named as in r²SCAN. These are outer bounds, which ignore antisites, the host's other compounds and any that the guest would form. A relaxation volume is by how much the defect would swell the crystal at a fixed shape (which the bulk modulus also assumes), and directions are on the conventional cell's three axes.", "known_errors": "Against measurements, the main method's activation energies with equilibrium vacancies, taken at a pure element's chemical potential or midway between the two and not at these records' narrower limits, were 51% off on average (2.25 eV, and at worst 101% too high, for Mo in MoSi₂) for 10 cases in TiC, ZrC, NbC, NiAl, MoSi₂, TiSi₂, CoSi₂ and TiN, and 9 were too high. That misses our mark for the values. The other functionals erred alike. The cell's size and the search's limits explain a part. The rest, which wasn't tested, is probably that real samples are off stoichiometry, and diffuse by clusters of defects or along boundaries. So diffusion in a real film may be many decades faster. The barrier wasn't checked apart from the other terms. In tests, a final mesh 1.6 times as dense moved 9 barriers by 0.01 eV on average (0.4% of their size, and 0.03 eV at most), and 21 vacancies' formation energies by 0.03 eV on average (1.4% of their size, and 0.13 eV at most). Cells of twice the size moved 14 barriers by 0.09 eV on average (3.0% of their size, and 0.39 eV at most), and 12 vacancies' formation energies by 0.07 eV on average (2.3% of their size, and 0.29 eV at most). VASP in our DFT code's place moved 7 barriers by 0.01 eV on average (0.3% of their size, and 0.02 eV at most), and 4 vacancies' formation energies by 0.01 eV on average (0.3% of their size, and 0.02 eV at most). The search can miss a lower path or form. Of 53 routes that a test searched again, twice as hard and with other potentials, 4 ended with a saddle or a resting form over 0.1 eV lower, and 2 with one that much higher, by up to 23% of the barrier. Binding energies are less sure in proportion. The denser mesh moved 7 of them by 0.03 eV on average (9% of their size, and 0.06 eV at most), and the larger cells moved 10 by 0.04 eV (10%, and 0.14 eV at most).", "doubts": ["Some of these results are doubtful; see the notes after them."], "host": {"name": "TiAl₃", "structure": "TiAl₃ type", "space_group": "I4/mmm (139)", "r²SCAN lattice constants, Å": [3.825, 3.825, 8.56], "r²SCAN bulk modulus, GPa": 115, "supercell": "108 sites, at least 11.48 Å from their images", "formation energy, eV per atom": {"r²SCAN": -0.44, "PBEsol": -0.4, "RPBE": -0.39, "optB86b-vdW": -0.4}, "r²SCAN mean Bader charges, e": {"Ti": 0.9, "Al": -0.3}, "r²SCAN chemical potentials, in eV from the pure elements'": {"Ti-rich": {"Ti": 0.0, "Al": -0.58}, "Al-rich": {"Ti": -1.74, "Al": 0.0}}}, "values": {"migration barrier, eV": {"r²SCAN": 1.1, "PBEsol": 0.89, "RPBE": 0.93, "optB86b-vdW": 0.86}, "vacancy's formation energy, eV": {"against pure Al": {"r²SCAN": 2.55, "PBEsol": 2.56, "RPBE": 2.28, "optB86b-vdW": 2.44}, "Ti-rich": {"r²SCAN": 1.97, "PBEsol": 2.02, "RPBE": 1.76, "optB86b-vdW": 1.9}, "Al-rich": {"r²SCAN": 2.55, "PBEsol": 2.56, "RPBE": 2.28, "optB86b-vdW": 2.44}}, "activation energy with equilibrium vacancies, eV": {"Ti-rich": {"r²SCAN": 2.65, "PBEsol": 2.52, "RPBE": 2.32, "optB86b-vdW": 2.38}, "Al-rich": {"r²SCAN": 3.23, "PBEsol": 3.06, "RPBE": 2.83, "optB86b-vdW": 2.92}}, "binding energy of the lowest pair, eV": {"r²SCAN": 0.42, "PBEsol": 0.38, "RPBE": 0.38, "optB86b-vdW": 0.38}, "activation energy at a fixed concentration of vacancies, eV": {"r²SCAN": 0.68, "PBEsol": 0.51, "RPBE": 0.55, "optB86b-vdW": 0.48}, "the path's highest hop that moves the guest": {"in which": "the guest moves 2.4 Å", "its top over the lowest pair, eV": {"r²SCAN": 0.95, "PBEsol": 0.77, "RPBE": 0.78, "optB86b-vdW": 0.75}}, "directions": "That barrier is for travel within the (0 0 1) plane or any equivalent. A vacancy that goes further than 5.2 Å from the guest wasn't tried, and might open more directions at that barrier.", "migration barrier in all three dimensions (an upper bound), eV": {"r²SCAN": 1.84, "PBEsol": 1.66, "RPBE": 1.61, "optB86b-vdW": 1.59}, "agreement": "r²SCAN, PBEsol, RPBE and optB86b-vdW put the migration barrier from 0.86 to 1.10 eV, a spread of 22% of r²SCAN's value."}, "rates": {"about": "Each is log₁₀ of a rate in s⁻¹, as ν exp(−E/kT) with that functional's energy. ν is 4.8 THz, the frequency in a sine-shaped well of the limiting hop's r²SCAN height, length and mass. That leaves out the entropy and the number of equivalent hops, which can add two or more decades, and an error of 0.1 eV is 0.75 decades at 400 °C.", "one pair's passages over the highest saddle": {"100 °C": {"r²SCAN": -2.2, "PBEsol": 0.7, "RPBE": 0.1, "optB86b-vdW": 1.1}, "400 °C": {"r²SCAN": 4.4, "PBEsol": 6.0, "RPBE": 5.7, "optB86b-vdW": 6.3}, "800 °C": {"r²SCAN": 7.5, "PBEsol": 8.5, "RPBE": 8.3, "optB86b-vdW": 8.7}}}, "the lowest form, in r²SCAN": {"form": "The guest is on a site of Al, 0.09 Å from its centre. Empty site: Al (2.8 Å from the guest).", "guest's nearest atoms' distances, Å": {"Al": [2.77, 2.77, 2.83, 2.83, 2.99, 3.04, 3.04], "Ti": [2.84, 2.84, 2.87, 2.93]}, "guest's Bader charge, e": -1.68, "guest's Bader volume, Å³": 29.5, "guest's moment, μB": 0.0, "relaxation volume, Å³": 3.7, "atoms around the guest (x y z from it, Å)": "Al -1.99 1.93 -0.06; Al 1.99 1.92 -0.06; Al -1.97 -2.03 -0.06; Al 1.97 -2.03 -0.06; Ti 1.94 -0.09 2.07; Ti -1.93 -0.09 2.07; Ti 0.00 1.85 -2.20; Ti 0.00 -1.95 -2.19; Al 0.00 -2.01 2.22; Al -1.96 -0.05 -2.32; Al 1.96 -0.05 -2.32"}, "the highest saddle, in r²SCAN": {"on a hop in which": "an atom of Al moves 2.6 Å", "that atom's nearest atoms' distances, Å": {"Ti": [2.6, 2.67], "Al": [2.62, 2.72, 2.79, 2.96, 3.14], "Sb": [2.93]}, "guest's nearest atoms' distances, Å": {"Al": [2.78, 2.79, 2.86, 2.93, 2.96, 3.03, 3.04, 3.04], "Ti": [2.82, 2.86, 2.9, 2.9]}, "guest's Bader charge, e": -1.62, "guest's Bader volume, Å³": 28.3, "guest's moment, μB": 0.0, "relaxation volume, Å³": 4.6, "atoms around the guest (x y z from it, Å)": "Al 2.03 1.90 -0.01; Al -1.99 -1.95 0.00; Ti 0.07 1.82 -2.16; Al 2.01 -2.03 0.00; Ti -1.82 -0.09 2.21; Ti 1.96 -0.07 2.14; Ti 0.04 -1.96 -2.14; Al -2.72 1.11 -0.01; Al 0.05 1.89 2.28; Al -1.93 -0.06 -2.34; Al 0.06 -2.04 2.25; Al 2.02 -0.08 -2.27"}, "path": {"about": "Energies here are r²SCAN's with the quicker settings, over form A, which is the lowest with the final ones. These hops can be repeated without end, and each round advances the guest by 1.91 Å along [0 1 0] on average.", "forms": {"A": {"energy, eV": 0.0, "form": "The guest is on a site of Al, 0.09 Å from its centre. Empty site: Al (2.8 Å from the guest)."}, "B": {"energy, eV": 0.26, "form": "The guest is on a site of Al, 0.15 Å from its centre. Empty site: Al (2.6 Å from the guest)."}, "C": {"energy, eV": 0.71, "form": "The guest is on a site of Al, 0.02 Å from its centre. Empty site: Al (3.8 Å from the guest)."}}, "hops": [{"from": "B", "to": "C", "in which": "an atom of Al moves 2.6 Å", "top, eV": 1.12}, {"from": "C", "to": "B", "in which": "an atom of Al moves 2.6 Å", "top, eV": 1.12}, {"from": "B", "to": "B", "in which": "the guest moves 2.4 Å", "top, eV": 0.98}]}, "notes_on_the_results": {"doubts": ["A host atom's hop limits the path, and atoms can take wrong sites well under its top. Cycles with two host atoms on wrong sites weren't tried, so the barrier is an upper bound."]}, "run_times": ["r²SCAN relaxation of the perfect supercell, in our DFT code (108 atoms): 36 s on 16 vCPUs (AMD EPYC).", "r²SCAN single points at the full cutoff, on the fine mesh with a search for lower electronic states, and on the coarse mesh, in our DFT code, 2 runs (107 to 108 atoms): 503 to 811 s each on 16 vCPUs (AMD EPYC).", "single points in PBEsol, RPBE, optB86b-vdW, in our DFT code, 2 runs (107 to 108 atoms): 55 to 72 s each on 8 vCPUs (AMD EPYC).", "relaxations of a reference crystal or molecule in each functional, in our DFT code, 8 runs (1 to 6 atoms): 5 to 56 s each on 8 vCPUs (AMD EPYC, Intel Xeon).", "a search for forms and paths with the learned potential PET-MAD-S 1.6, which only proposes structures (107 atoms): 461 s on 8 vCPUs (Intel Xeon).", "a stretch of the search for the lowest path, which is many r²SCAN relaxations and elastic bands, in our DFT code (107 atoms): 85 s on one H100.", "r²SCAN single points at the full cutoff, on the fine mesh with a search for lower electronic states, and on the coarse mesh, in our DFT code, 6 runs (107 to 108 atoms): 27 to 62 s each on one H100.", "single points in PBEsol, RPBE, optB86b-vdW, in our DFT code, 2 runs (107 to 108 atoms): 15 to 29 s each on one H100.", "a search for single sites' forms with the learned potential PET-MAD-S 1.6, which only proposes structures, 2 runs (107 to 108 atoms): 77 to 367 s each on 4 vCPUs (Intel Xeon).", "r²SCAN relaxations of one site, in our DFT code, 2 runs (107 to 108 atoms): 82 to 139 s each on 8 vCPUs (AMD EPYC)."]}